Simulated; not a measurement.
{"material": "amorphous Si₁₅Ge₆Se₅₄Te₂₅", "nominal_atomic_percent": {"Ge": 6.0, "Se": 54.0, "Si": 15.0, "Te": 25.0}, "how_its_cells_were_made": "A learned potential (a NEP) cooled 6 melts of about 100 atoms (starting temperature 1200 K) at 0.7 K/ps, under 0.3 GPa, and another, PET-MAD, annealed them. VASP, in r²SCAN+rVV10 without spin, then relaxed each glass's atoms and volume at 0 K. The melts were cooled under a load, which was chosen to bring six trial glasses near their measured densities. So fast a quench leaves more disorder than a real glass has, and the composition may really crystallise or unmix.", "cell": "Number 1 of 6. One cell's values scatter about the glass's.", "atoms_in_the_cell": {"Ge": 6, "Se": 54, "Si": 15, "Te": 25}, "structure": {"method": "A learned potential's quench, last relaxed in r²SCAN+rVV10 by our DFT code.", "cubic_cell_side_angstrom": 14.763, "positions_angstrom": {"Ge": [[14.75, 7.48, 2.53], [10.01, 3.23, 4.4], [6.63, 0.5, 0.6], [6.73, 1.7, 4.09], [8.79, 9.24, 11.62], [13.74, 9.86, 6.67]], "Se": [[9.32, 4.28, 14.52], [12.77, 8.73, 2.05], [2.24, 2.34, 0.34], [6.22, 12.92, 0.1], [10.89, 11.6, 3.53], [5.7, 2.86, 5.88], [11.97, 1.4, 9.09], [3.32, 13.27, 1.82], [11.72, 5.32, 12.22], [10.64, 10.69, 11.26], [14.17, 9.37, 11.86], [2.12, 8.46, 3.03], [5.18, 1.15, 2.43], [0.86, 8.57, 7.29], [14.74, 1.76, 11.84], [13.57, 3.19, 6.36], [10.93, 5.32, 8.78], [7.37, 1.27, 9.03], [9.67, 2.48, 6.6], [5.16, 13.46, 11.16], [7.67, 11.95, 8.88], [3.97, 7.11, 7.34], [7.59, 14.64, 5.36], [9.33, 8.37, 2.48], [9.01, 0.13, 0.89], [13.06, 14.59, 5.61], [6.7, 10.33, 12.09], [13.5, 10.77, 13.64], [8.89, 13.44, 12.13], [9.6, 11.16, 0.06], [4.05, 7.58, 14.62], [11.85, 8.67, 5.82], [9.13, 7.82, 13.51], [8.76, 8.33, 9.4], [8.17, 3.15, 2.92], [11.21, 12.14, 7.14], [13.12, 3.05, 0.1], [7.21, 11.52, 3.04], [11.03, 1.48, 12.57], [10.48, 5.5, 4.92], [13.23, 11.49, 8.3], [2.35, 11.66, 7.96], [0.55, 0.44, 8.58], [14.32, 10.92, 4.58], [13.75, 14.17, 14.58], [0.39, 1.83, 3.13], [4.02, 2.09, 10.57], [4.52, 14.55, 7.63], [0.02, 6.24, 10.35], [1.46, 12.81, 11.8], [11.64, 2.19, 3.09], [12.77, 13.4, 11.07], [7.64, 5.54, 7.51], [7.98, 5.01, 11.2]], "Si": [[14.15, 12.79, 12.78], [11.28, 3.52, 13.57], [9.72, 4.75, 6.94], [13.37, 1.84, 4.53], [13.75, 0.52, 10.23], [13.49, 1.16, 7.41], [9.21, 10.66, 2.27], [6.36, 0.95, 6.99], [9.53, 5.72, 12.74], [5.26, 0.51, 9.69], [13.15, 1.29, 13.42], [8.83, 6.05, 9.37], [12.38, 9.91, 3.96], [8.43, 13.06, 14.39], [7.15, 12.35, 11.07]], "Te": [[14.6, 6.32, 7.8], [5.11, 8.81, 8.93], [3.47, 0.53, 13.86], [2.91, 10.09, 9.97], [7.0, 7.84, 1.65], [2.84, 11.18, 13.25], [1.61, 13.59, 5.34], [7.33, 10.04, 5.15], [4.4, 10.77, 6.49], [3.86, 4.93, 8.79], [2.21, 5.11, 4.95], [12.0, 8.63, 10.59], [3.25, 6.22, 2.59], [5.82, 1.83, 13.21], [14.31, 5.71, 4.39], [5.69, 8.01, 4.14], [1.62, 11.66, 0.92], [9.66, 13.55, 8.48], [1.61, 7.96, 13.8], [2.6, 6.23, 10.85], [2.37, 4.06, 13.12], [4.78, 5.11, 13.82], [4.05, 12.77, 4.39], [0.16, 6.06, 0.37], [2.13, 1.53, 4.97]]}}, "density": {"method": "The volume that VASP's r²SCAN+rVV10 gave after the learned potential's quench.", "known_error": "It was about 4% under the measured density in 32 chalcogenide glasses and films.", "g_per_cm3": 4.29}, "thermal_conductivity": {"method": "Calculated by the harmonic theory of Allen and Feldman, in r²SCAN+rVV10 without spin, by our plane-wave PAW DFT code. That relaxed the cell's atoms again at its volume, to 0.003 eV/Å, and found its force constants by perturbation theory, at 300 eV and Γ. They were interpolated to 4×4×4 wavevectors. The long-ranged forces of the Born charges are left out in this cell, where the filled and empty levels at that k-point, which may be a defect's, lie within 0.5 eV, and the levels there are smeared by 0.05 eV. A mode's diffusivity sums its couplings to the others by the heat flux, and we gave that sum's delta function a Gaussian's standard deviation of 0.38 meV, which is four spacings of the lower half of the modes. The modes have Bose–Einstein statistics, and the structure is frozen at every temperature. Anharmonicity, the long free paths of sound waves, any electrons' heat and a film's interfaces are left out.", "known_error": "It usually reads low, and it failed its check on changes. For about 35 chalcogenide glasses and films at room temperature, it gave a median of about 0.75 of the measured value, and 0.6 to 1.15 for eight in ten. Most bulk selenides read about 0.7, as did Ge₂Sb₂Te₅, the best-measured film, while one laboratory's films and two Te-rich glasses mostly read high. It followed the changes among bulk Ge–Ga–Se glasses, but among like tellurides it did worse than assuming none. Other temperatures are unchecked, and many such glasses soften or crystallise below 600 K.", "cautions": ["Some of these results are doubtful; see the notes after them."], "at_300_k_w_per_m_k": 0.132, "along_x_y_and_z_at_300_k_w_per_m_k": [0.105, 0.138, 0.154], "by_temperature_w_per_m_k": {"100 K": 0.124, "150 K": 0.129, "200 K": 0.131, "250 K": 0.132, "300 K": 0.132, "400 K": 0.133, "500 K": 0.133, "600 K": 0.134}, "notes_on_the_results": {"cautions": ["In this cell, some interpolated modes away from Γ are imaginary, and are left out."]}}, "run_times": ["r²SCAN+rVV10 relaxation, perturbation theory and Allen–Feldman sums in our DFT code (100 atoms): 1,085 s on 16 vCPUs (AMD EPYC)."]}